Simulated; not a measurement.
{"formula": "BaLaAgTe3", "space_group": "P2_1/m", "property": "Bader charges", "method": {"name": "r²SCAN+rVV10, with Bader's analysis of the density", "program": "our DFT code", "known_error": "In our tests on over 100 crystals, our DFT code's and VASP's mean charges of an element differed by 0.01 e in the median, and by about 0.3 e at most, in perchlorates, where our DFT code's match a calculation with all the electrons."}, "notes": ["Sites are numbered by element in the order of the structure's list, and are given only where an element's atoms differ by 0.05 e or more.", "A Bader charge is not an oxidation state: in a salt it's usually smaller, and in an alloy it also counts how the atoms share the space.", "Our own script averages the atoms' charges, and gives any maximum of the density on a bond between two like atoms of a non-metal or metalloid to those atoms.", "The values leave out spin–orbit coupling.", "The remaining notes are on the crystal's structure and ground state.", "r²SCAN+rVV10 puts Cu's and Ag's filled d levels too high, so such a compound's gap is typically 0.6 to 1.1 eV too narrow, and can close.", "With spin–orbit coupling a gap in r²SCAN+rVV10 is usually too narrow, so it needn't be nearer the real one than the gap without."], "caution": "The crystal's structure or ground state is in some doubt; see the notes after the results.", "values": {"mean_charges_e": {"Ag": 0.05, "Ba": 1.42, "La": 1.74, "Te": -1.07}, "charges_of_unlike_sites_e": {"Te1": -1.13, "Te2": -1.25, "Te3": -0.83}, "mean_basin_volumes_Å3": {"Ag": 22.1, "Ba": 28.9, "La": 23.3, "Te": 45.9}}, "structure": {"cell": {"a": 9.491, "b": 4.591, "c": 10.1, "beta": 103.83}, "sites": [["Ag", "2e", 0.0801, 0.25, 0.0812], ["Ba", "2e", 0.1893, 0.25, 0.7419], ["La", "2e", 0.6763, 0.25, 0.6649], ["Te", "2e", 0.0978, 0.25, 0.3683], ["Te", "2e", 0.5616, 0.25, 0.3337], ["Te", "2e", 0.766, 0.25, 0.9876]], "relaxed_in": "r²SCAN+rVV10", "starting_structure": "a calculated one from the Open Quantum Materials Database"}, "ground_state": {"method": "r²SCAN+rVV10", "program": "our DFT code", "energy_above_hull_meV_per_atom": 24, "magnetic_order": "none"}, "notes_on_the_results": {"notes": ["The remaining notes are on the crystal's structure and ground state.", "The crystal's relaxation moved far from the starting structure.", "The crystal lies 24 meV per atom above another structure of this formula, one built by analogy with a form of BaYAgTe₃, in space group Cmcm."]}, "run_times": {"this_property": ["Our DFT code, r²SCAN+rVV10 single point with Bader charges (12 atoms, 90 k-points): 21 s on 16 vCPUs (AMD EPYC)."]}}